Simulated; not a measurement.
{"formula": "La2MgIr4Ge3", "space_group": "P-4m2", "property": "plasma frequency and Fermi velocity", "method": {"name": "r²SCAN", "program": "The DFT code and BoltzTraP2 26.3.1", "known_error": "In our tests on 28 metals, its plasma frequencies missed the measured ones by 13% in the median and were mostly too high, most of all in the magnets Fe and FeSn, at 1.7 and 2.6 times the measured."}, "notes": ["BoltzTraP2 interpolated the bands from 126 irreducible k-points. The sums over the Fermi surface are at 300 K, without spin–orbit coupling. The plasma frequency is Drude's, unscreened. All electrons are taken to have one mean free path λ, which isn't calculated. Correlations that make electrons heavier are left out."], "values": {"plasma_frequency_eV": 3.65, "rms_fermi_velocity_1e5_m_per_s": 3.77, "resistivity_times_mean_free_path_1e-16_ohm_m2": 15.7, "lowest_plasma_frequency_eV": 3.21, "highest_plasma_frequency_eV": 3.85, "resistivity_times_mean_free_path_along_best_axis_1e-16_ohm_m2": 14.8, "resistivity_times_mean_free_path_along_worst_axis_1e-16_ohm_m2": 18.1}, "structure": {"cell": {"a": 4.211, "c": 10.675}, "sites": [["La", "2g", 0, 0.5, 0.2516], ["Mg", "1a", 0, 0, 0], ["Ir", "1c", 0.5, 0.5, 0.5], ["Ir", "1d", 0, 0, 0.5], ["Ir", "2g", 0, 0.5, 0.857], ["Ge", "1b", 0.5, 0.5, 0], ["Ge", "2g", 0, 0.5, 0.6245]], "relaxed_in": "r²SCAN", "starting_structure": "a calculated one from the Alexandria database"}, "ground_state": {"method": "r²SCAN", "program": "dft", "energy_above_hull_meV_per_atom": 0, "magnetic_order": "none"}, "notes_on_the_results": {"notes": ["The plasma frequency is 3.85 eV in the ab plane and 3.21 along c, with a root mean square of 3.65. On their own k-mesh, these sums have 0.68 states per eV and atom at the Fermi level.", "The resistivity times λ is 14.8 × 10⁻¹⁶ Ω m² in the ab plane and 18.1 along c, with a harmonic mean of 15.7."]}, "run_times": {"this_property": ["r²SCAN single point with band energies (10 atoms, 256 k-points, bands at 50 k-points): 16 s on 4 vCPUs (AMD EPYC).", "r²SCAN single point with band energies, 2 runs (10 atoms, 256 k-points): 17 s (bands at 126 k-points) and 38 s (bands at 320 k-points) on 16 vCPUs (AMD EPYC).", "BoltzTraP2, band interpolation and Boltzmann transport, 2 runs (10 atoms, 7 bands): 4 s (50 irreducible k-points) and 5 s (126 irreducible k-points) on 4 vCPUs (AMD EPYC).", "Together these used 16 vCPU-minutes."]}}